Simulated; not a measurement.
{"formula": "MnInCr2O6", "space_group": "P1", "property": "dielectric response", "method": {"name": "r²SCAN+U (U = 1.7 eV on Mn and 1 eV on Cr) finite displacements for the vibrations and the Born charges, by forces and Berry phases, and HSE06 perturbation theory for the electronic permittivity, at 0 K, in its magnetic order", "program": "dft", "known_error": "In our tests of this method on magnetic insulators in which HSE06 gave a value, most of them with a U, the electronic permittivity was typically 5% from the measured one (12 crystals, whose mean errors reached 10%), and the static one typically 7% (15, many measured at room temperature, whose mean errors reached 21%)."}, "notes": ["Perturbation theory here doesn't take r²SCAN with spin, so the electronic permittivity is HSE06's, on the same structure.", "The indices and the reflectance, at normal incidence, hold well below the gap and above the vibrations, and the polarisability is by Clausius and Mossotti's relation. A single permittivity is a mean over directions, and the single index and the reflectance follow from the mean electronic permittivity. The principal indices are listed lowest first, and the birefringence is their spread.", "Tensors have x along a and y in the plane of a and b, and a Born tensor is that of the atom at its site's listed position, with a row for each direction of the field. An element's sites are numbered in the structure's order.", "The listed frequencies are harmonic, at Γ and transverse, with each degenerate set given once. Stability away from Γ wasn't calculated.", "The static permittivity is for a cell that keeps its shape, so it leaves out any part from a piezoelectric strain.", "The remaining notes are on the crystal's structure and ground state.", "In our tests on oxides, the gap in r²SCAN with a U missed measured ones by 0.5 eV on average, and was about as often too wide as too narrow.", "r²SCAN+U can choose the wrong magnetic order, or give one to a crystal that really has none."], "caution": "Some of these results are doubtful; see the notes after them.", "structure": {"cell": {"a": 5.104, "b": 5.131, "c": 5.41, "alpha": 62.08, "beta": 63.43, "gamma": 61.38}, "sites": [["Mn", "1a", 0, 0, 0], ["In", "1a", 0.491, 0.4871, 0.5351], ["Cr", "1a", 0.2044, 0.2034, 0.3921], ["Cr", "1a", 0.6962, 0.6982, 0.908], ["O", "1a", 0.0674, 0.4019, 0.7084], ["O", "1a", 0.2999, 0.9269, 0.1764], ["O", "1a", 0.4313, 0.8316, 0.6691], ["O", "1a", 0.5749, 0.3242, 0.1839], ["O", "1a", 0.8312, 0.0683, 0.6983], ["O", "1a", 0.9254, 0.5991, 0.182]], "relaxed_in": "r²SCAN+U (U = 1.7 eV on Mn and 1 eV on Cr)", "starting_structure": "a calculated one from the Alexandria database"}, "values": {"static_permittivity": 12.2, "electronic_permittivity": 5.07, "ionic_permittivity": 7.1, "refractive_index": 2.25, "principal_refractive_indices": [2.166, 2.281, 2.307], "birefringence": 0.142, "reflectance_below_the_gap": 0.148, "electronic_polarisability_Å3_per_formula_unit": 14.5, "static_permittivity_tensor": [[12.1, -0.1, -0.4], [-0.1, 10.9, -0.3], [-0.4, -0.3, 13.6]], "electronic_permittivity_tensor": [[5.23, 0.18, 0.12], [0.18, 4.99, -0.22], [0.12, -0.22, 4.99]], "born_charges_e": [{"site": "Mn", "mean": 3.23, "tensor": [[3.49, 0.44, 0.17], [0.16, 3.14, -0.21], [0.25, -0.23, 3.06]]}, {"site": "In", "mean": 3.52, "tensor": [[3.65, -0.25, 0.09], [0.32, 3.37, -0.13], [-0.08, -0.14, 3.53]]}, {"site": "Cr1", "mean": 3.3, "tensor": [[2.92, -0.19, -0.12], [-0.01, 3.22, -0.37], [-0.11, -0.05, 3.77]]}, {"site": "Cr2", "mean": 3.23, "tensor": [[3.5, 0.2, -0.03], [-0.08, 3.18, 0.02], [0, -0.1, 3.03]]}, {"site": "O1", "mean": -2.16, "tensor": [[-1.65, -0.01, 0.41], [-0.17, -2.5, -0.44], [0.66, -0.56, -2.32]]}, {"site": "O2", "mean": -2.08, "tensor": [[-2.03, 0.16, -0.56], [0.16, -2.12, -0.59], [-0.74, -0.65, -2.08]]}, {"site": "O3", "mean": -2.29, "tensor": [[-2.39, 0.39, -0.78], [0.4, -2.17, 0.19], [-0.97, 0.12, -2.32]]}, {"site": "O4", "mean": -2.26, "tensor": [[-2.41, -0.32, 0.79], [-0.43, -2.03, 0.16], [0.93, 0.06, -2.33]]}, {"site": "O5", "mean": -2.22, "tensor": [[-2.67, -0.25, 0.11], [-0.25, -1.77, 0.53], [0.21, 0.66, -2.24]]}, {"site": "O6", "mean": -2.28, "tensor": [[-2.41, -0.18, -0.08], [-0.09, -2.32, 0.84], [-0.14, 0.88, -2.11]]}], "infrared_active_frequencies_cm-1": [164, 197, 211, 244, 254, 286, 303, 306, 329, 336, 352, 363, 370, 398, 415, 443, 455, 475, 495, 512, 516, 533, 557, 592, 599, 614, 666], "permittivity_that_each_adds": [0.37, 0.31, 0.15, 0.32, 0.19, 0.06, 0.0, 0.09, 0.39, 0.09, 0.24, 0.32, 0.15, 0.14, 0.47, 0.21, 0.03, 0.77, 0.35, 1.28, 0.6, 0.47, 0.05, 0.01, 0.0, 0.02, 0.02], "other_optical_frequencies_cm-1": [], "highest_polar_longitudinal_frequency_cm-1": 724}, "ground_state": {"method": "r²SCAN+U", "program": "dft", "energy_above_hull_meV_per_atom": 69, "magnetic_order": "antiferromagnetic"}, "notes_on_the_results": {"notes": ["Of the 7.10 that the ions add to the mean permittivity, 1.28 comes from the vibration at 512 cm⁻¹ (kinetic energy 79% O and 14% Cr), 0.77 from that at 475 cm⁻¹ (86% O) and 0.60 from that at 516 cm⁻¹ (90% O). The lowest vibration that adds 0.1 or more is at 164 cm⁻¹ (59% In, 18% Cr, 12% Mn and 11% O), and adds 0.37. The polar vibrations' mean frequency, weighted by what each adds and taken over inverse squares, is 334 cm⁻¹.", "The lowest optical vibration's kinetic energy is 59% In, 18% Cr, 12% Mn and 11% O, and the highest one's 99% O.", "Where the gap without exact exchange is narrow or closed, as it is here, HSE06's electronic permittivity can be far off.", "For comparison, the crystal was relaxed again and calculated wholly in PBEsol, with a U of 2.8 eV on Cr and 3.9 eV on Mn. Its volume there is 0.3% smaller. Its gap on the k-mesh is then 0.92 eV. That gives a mean electronic permittivity of 6.64 and a static one of 13.5, with the lowest vibration at 159 cm⁻¹. That relaxation, and any run in PBEsol with phonons or Berry phases, count in this record's times, but not in its values."]}, "run_times": {"this_property": ["r²SCAN+U finite-difference Γ-point phonons with their ground state (20 atoms, 108 k-points, spin-polarised): 31 min on 16 vCPUs (Intel Xeon).", "r²SCAN+U single point with Berry-phase polarisation, 61 runs (20 atoms, 245 k-points, spin-polarised): 29 s to 3.1 min each on 16 vCPUs, summing to 93 min.", "HSE06 single point (20 atoms, 48 k-points, spin-polarised): 9.7 min on 16 vCPUs (Intel Xeon).", "HSE06 DFPT permittivity and Born charges with their ground state (20 atoms, 48 k-points, further k-points of its own for the field's response, spin-polarised): 11 min on 32 vCPUs (Intel Xeon).", "PBEsol+U single point, 4 runs (20 atoms, spin-polarised): from 18 s (24 k-points, light settings) to 38 s (48 k-points) on 4 vCPUs (Intel Xeon), summing to 1.8 min.", "PBEsol+U single point, 2 runs (20 atoms, spin-polarised): 39 s (192 k-points) and 79 s (196 k-points) on 16 vCPUs (Intel Xeon).", "PBEsol+U search for the lowest filling of the orbitals, 2 runs (20 atoms, 18 k-points, spin-polarised, light settings): 18 to 26 s each on 4 vCPUs (Intel Xeon).", "PBEsol+U relaxation (20 atoms, 108 k-points, spin-polarised, 6 steps): 42 s on 16 vCPUs (Intel Xeon).", "PBEsol+U single point with band energies, 3 runs (20 atoms, 196 k-points, spin-polarised): from 65 s (bands at 30 k-points) to 1.7 min (bands at 348 k-points) on 16 vCPUs, summing to 4.2 min.", "PBEsol+U DFPT Γ-point phonons, permittivity and Born charges with their ground state (20 atoms, 108 k-points, further k-points of its own for the field's response, spin-polarised): 16 min on 16 vCPUs (Intel Xeon).", "Together these used 48 vCPU-hours."]}}